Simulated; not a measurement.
{"formula": "Ni2IrAu", "space_group": "P4/mmm", "property": "altermagnetism and spin splitting", "method": {"name": "r²SCAN", "program": "dft", "known_error": "Its classing of a given order agreed with a second analysis for all 137 antiferromagnets in our tests, so it is as sure as the calculated order and structure."}, "notes": ["The values leave out spin–orbit coupling.", "The remaining notes are on the crystal's structure and ground state.", "r²SCAN can give a metal moments that are too large, or that the real one lacks, and can choose the wrong order."], "caution": "The crystal's structure or ground state is in some doubt; see the notes after the results.", "structure": {"cell": {"a": 2.71, "c": 7.242}, "sites": [["Ni", "2g", 0, 0, 0.2345], ["Ir", "1c", 0.5, 0.5, 0], ["Au", "1d", 0.5, 0.5, 0.5]], "relaxed_in": "r²SCAN", "starting_structure": "a calculated one from the Alexandria database"}, "values": {"is_altermagnet": false, "largest_spin_moment_within_a_sphere_μB": 0.7}, "ground_state": {"method": "r²SCAN", "program": "dft", "energy_above_hull_meV_per_atom": 88, "magnetic_order": "antiferromagnetic", "kind_of_order_is_decided_in_this_method": false}, "notes_on_the_results": {"notes": ["In the calculated order, spins are parallel out to 3.40 Å, and opposed in 1/5 of the Ni–Ni pairs at 3.84 Å and in none at 4.35 Å. The real crystal's pattern can be another.", "It isn't an altermagnet, since a translation takes one spin's atoms to the other's, which makes the two spins' bands the same at every k-point. None of the orders that were searched is one.", "The remaining notes are on the crystal's structure and ground state.", "The magnetic order is undecided, since the lowest states are too close to rank with confidence."]}}